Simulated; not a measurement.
{"formula": "Ti6O11", "space_group": "P-1", "property": "a calculation that gave no result", "of": {"calculation": "a fit to the energies of spin orders", "settings": {"transition": "Néel"}}, "method": {"name": "a fit to the energies of spin orders, for the crystal as relaxed in r²SCAN+U (U = 1.4 eV on Ti)", "program": "The DFT code for the ground state"}, "notes": ["The remaining notes are on the crystal's structure and ground state.", "r²SCAN+U can choose the wrong magnetic order, or give one to a crystal that really has none.", "A U can give moments to a compound with one d electron that really has none, as it does the metal SrVO₃, and VO₂, whose ions really pair."], "caution": "The crystal's structure or ground state is in some doubt; see the notes after the results.", "structure": {"cell": {"a": 5.602, "b": 7.152, "c": 9.72, "alpha": 89.72, "beta": 79.41, "gamma": 71.28}, "sites": [["Ti", "2i", 0.1783, 0.3033, 0.0684], ["Ti", "2i", 0.1863, 0.801, 0.0638], ["Ti", "2i", 0.2269, 0.3659, 0.4175], ["Ti", "2i", 0.2213, 0.8651, 0.4183], ["Ti", "2i", 0.3095, 0.4317, 0.7593], ["Ti", "2i", 0.3164, 0.9355, 0.7552], ["O", "2i", 0.0038, 0.6035, 0.1074], ["O", "2i", 0.0519, 0.9269, 0.2433], ["O", "2i", 0.1023, 0.1465, 0.473], ["O", "2i", 0.1218, 0.484, 0.6128], ["O", "2i", 0.1908, 0.6999, 0.856], ["O", "2i", 0.2156, 0.0331, 0.9645], ["O", "2i", 0.3486, 0.2357, 0.2197], ["O", "2i", 0.369, 0.5774, 0.3467], ["O", "2i", 0.4014, 0.8032, 0.5775], ["O", "2i", 0.4337, 0.1445, 0.7043], ["O", "2i", 0.4814, 0.328, 0.9302]], "relaxed_in": "r²SCAN+U (U = 1.4 eV on Ti)", "starting_structure": "a measured one from the Crystallography Open Database"}, "ground_state": {"method": "r²SCAN+U", "program": "dft", "energy_above_hull_meV_per_atom": 2, "magnetic_order": "antiferromagnetic", "kind_of_order_is_decided_in_this_method": false}, "notes_on_the_results": {"notes": ["The calculation in r²SCAN+U (U = 1.4 eV on Ti) gave no ordering temperature. The couplings were to be fitted to the energies of collinear orders. 14 runs were made, in cells of up to 68 atoms, of which 6 are left out, for moments that changed their sizes or directions. The k-meshes have 30 to 60 points. That leaves too few to fix the couplings, so there are no values. Spins that turn over or change size with their order don't follow a Heisenberg model.", "The remaining notes are on the crystal's structure and ground state.", "The magnetic order is undecided, since the lowest states are too close to rank with confidence."]}, "run_times": {"this_calculation": ["r²SCAN+U single point, 14 runs (spin-polarised): from 45 s (34 atoms, 60 k-points) to 7.9 min (68 atoms, 36 k-points) on 16 vCPUs, summing to 46 min."]}}